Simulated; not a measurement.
{"material": "amorphous Ge₂₈Te₇₂", "nominal_atomic_percent": {"Ge": 28.0, "Te": 72.0}, "how_its_cells_were_made": "A learned potential (a NEP) cooled 6 melts of about 100 atoms (starting temperature 1200 K) at 0.7 K/ps, under 0.3 GPa, and another, PET-MAD, annealed them. VASP, in r²SCAN+rVV10 without spin, then relaxed each glass's atoms and volume at 0 K. The melts were cooled under a load, which was chosen to bring six trial glasses near their measured densities. So fast a quench leaves more disorder than a real glass has, and the composition may really crystallise or unmix.", "cell": "Number 6 of 6. One cell's values scatter about the glass's.", "atoms_in_the_cell": {"Ge": 28, "Te": 72}, "structure": {"method": "A learned potential's quench, last relaxed in r²SCAN+rVV10 by our DFT code.", "cubic_cell_side_angstrom": 15.19, "positions_angstrom": {"Ge": [[8.44, 5.56, 13.31], [5.17, 6.86, 9.04], [11.27, 0.14, 9.67], [2.9, 12.04, 2.6], [4.88, 13.67, 5.32], [0.45, 11.67, 11.57], [4.51, 3.47, 4.5], [4.95, 2.81, 8.33], [0.59, 14.34, 4.97], [3.16, 5.06, 1.48], [3.42, 8.91, 0.74], [9.5, 8.5, 4.75], [14.91, 8.45, 12.82], [9.47, 11.26, 2.06], [5.82, 2.67, 0.52], [8.27, 13.48, 11.33], [12.26, 6.36, 14.05], [14.03, 12.52, 9.88], [12.55, 6.91, 6.41], [12.13, 5.46, 10.58], [0.63, 2.08, 10.87], [9.61, 4.52, 5.39], [0.61, 10.96, 6.85], [4.46, 4.75, 11.72], [6.68, 11.71, 8.67], [2.86, 4.1, 7.95], [12.37, 0.35, 3.08], [12.94, 3.06, 7.64]], "Te": [[4.65, 0.54, 9.54], [13.8, 5.85, 8.43], [3.03, 1.55, 3.41], [1.85, 14.28, 14.44], [3.92, 9.33, 8.21], [3.38, 2.04, 11.56], [11.84, 11.01, 6.5], [5.71, 4.7, 2.43], [8.23, 10.76, 4.33], [8.12, 7.79, 11.92], [8.88, 2.5, 3.87], [0.27, 4.61, 12.02], [5.38, 7.69, 11.65], [4.15, 10.56, 14.12], [11.98, 5.11, 4.51], [11.18, 2.62, 2.37], [14.42, 10.98, 13.71], [1.44, 9.95, 2.08], [1.99, 13.77, 11.76], [3.59, 5.52, 5.87], [7.89, 6.48, 5.22], [8.7, 0.51, 10.03], [2.08, 12.53, 8.37], [1.31, 14.1, 2.44], [9.49, 13.48, 13.63], [9.52, 2.31, 14.46], [6.51, 9.56, 7.24], [7.36, 8.04, 1.19], [2.64, 5.94, 9.73], [5.79, 13.49, 12.08], [12.51, 2.37, 10.28], [9.66, 5.81, 9.37], [13.18, 3.95, 13.52], [14.25, 8.14, 4.83], [1.15, 9.37, 10.57], [10.02, 6.1, 0.16], [13.71, 10.22, 8.49], [7.64, 0.3, 14.41], [5.11, 8.62, 2.68], [10.05, 3.51, 7.82], [14.82, 0.78, 14.75], [1.31, 5.49, 3.3], [10.53, 8.61, 7.26], [2.97, 0.28, 6.01], [6.25, 14.23, 3.28], [9.5, 3.62, 11.98], [14.31, 1.32, 4.5], [14.44, 12.03, 4.86], [12.19, 7.94, 11.97], [2.75, 6.73, 14.7], [9.54, 13.85, 1.91], [3.64, 11.42, 5.01], [10.69, 14.11, 4.47], [12.69, 14.53, 0.63], [11.98, 10.64, 2.15], [8.99, 11.51, 9.81], [14.73, 4.74, 1.28], [0.83, 2.52, 8.14], [14.94, 14.29, 8.18], [8.16, 10.37, 15.18], [12.1, 13.45, 11.32], [11.43, 8.03, 2.96], [6.61, 13.97, 7.3], [1.38, 8.51, 6.35], [6.4, 4.22, 9.94], [4.93, 12.45, 0.99], [13.96, 7.34, 0.64], [6.04, 4.92, 14.17], [12.1, 0.11, 7.21], [6.29, 2.36, 6.09], [4.79, 11.41, 10.45], [3.05, 2.71, 0.35]]}}, "density": {"method": "The volume that VASP's r²SCAN+rVV10 gave after the learned potential's quench.", "known_error": "It was about 4% under the measured density in 32 chalcogenide glasses and films.", "g_per_cm3": 5.32}, "thermal_conductivity": {"method": "Calculated by the harmonic theory of Allen and Feldman, in r²SCAN+rVV10 without spin, by our plane-wave PAW DFT code. That relaxed the cell's atoms again at its volume, to 0.003 eV/Å, and found its force constants by perturbation theory, at 300 eV and Γ. They were interpolated to 4×4×4 wavevectors. The long-ranged forces of the Born charges are left out in this cell, where the filled and empty levels at that k-point, which may be a defect's, lie within 0.5 eV, and the levels there are smeared by 0.05 eV. A mode's diffusivity sums its couplings to the others by the heat flux, and we gave that sum's delta function a Gaussian's standard deviation of 0.27 meV, which is four spacings of the lower half of the modes. The modes have Bose–Einstein statistics, and the structure is frozen at every temperature. Anharmonicity, the long free paths of sound waves, any electrons' heat and a film's interfaces are left out.", "known_error": "It usually reads low, and it failed its check on changes. For about 35 chalcogenide glasses and films at room temperature, it gave a median of about 0.75 of the measured value, and 0.6 to 1.15 for eight in ten. Most bulk selenides read about 0.7, as did Ge₂Sb₂Te₅, the best-measured film, while one laboratory's films and two Te-rich glasses mostly read high. It followed the changes among bulk Ge–Ga–Se glasses, but among like tellurides it did worse than assuming none. Other temperatures are unchecked, and many such glasses soften or crystallise below 600 K.", "cautions": ["Some of these results are doubtful; see the notes after them."], "at_300_k_w_per_m_k": 0.119, "along_x_y_and_z_at_300_k_w_per_m_k": [0.114, 0.124, 0.119], "by_temperature_w_per_m_k": {"100 K": 0.113, "150 K": 0.117, "200 K": 0.118, "250 K": 0.119, "300 K": 0.119, "400 K": 0.12, "500 K": 0.12, "600 K": 0.12}, "notes_on_the_results": {"cautions": ["In this cell, some interpolated modes away from Γ are imaginary, and are left out."]}}, "run_times": ["r²SCAN+rVV10 relaxation, perturbation theory and Allen–Feldman sums in our DFT code (100 atoms): 3,104 s on 16 vCPUs (AMD EPYC)."]}